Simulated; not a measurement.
{"formula": "Mn3GeC", "space_group": "Pm-3m", "property": "magnetic moments under pressure", "method": {"name": "r²SCAN, from cells of slightly less and more volume with the shape and atoms relaxed, at 0 K", "program": "dft", "known_error": "In our tests of r²SCAN on three strongly magnetic metals, the net moment's fall with pressure was within 12% of the measured one in two of them, but three times too small in YFe₂, and in 29 crystals whose d ln m/d ln V was 1 or more, another meta-GGA found no magnetic order in half, and typically differed by a factor of two in the rest."}, "notes": ["r²SCAN can give V, Cr or Mn moments that are too large, or that the real metal lacks, and may then make it far too soft. In one test, on ten metals in which a third or more of the atoms were of those elements and had at least 1 μB, three bulk moduli were 24 to 43% below the measured ones, and the rest within 18%.", "The remaining notes are on the crystal's structure and ground state.", "A real form can lie above another if it is made at high pressure or temperature. DFT can also misrank two forms, as r²SCAN puts rutile above anatase, and hcp Co above bcc.", "r²SCAN can give a metal moments that are too large, or that the real one lacks, and can choose the wrong order."], "caution": "The crystal's structure or ground state is in some doubt; see the notes after the results.", "structure": {"cell": {"a": 3.998}, "sites": [["Mn", "3c", 0, 0.5, 0.5], ["Ge", "1a", 0, 0, 0], ["C", "1b", 0.5, 0.5, 0.5]], "relaxed_in": "r²SCAN", "starting_structure": "a calculated one from the Materials Project"}, "values": {"log_moment_slope_with_log_volume": 1.0, "hydrostatic_bulk_modulus_GPa": 99.3}, "ground_state": {"method": "r²SCAN", "program": "dft", "energy_above_hull_meV_per_atom": 53, "magnetic_order": "antiferromagnetic"}, "notes_on_the_results": {"notes": ["With 2% less and more volume (steps of 0.02 in ln V), and the shape and atoms relaxed, in the same magnetic order, the pressure changes by +2.06 and −1.91 GPa, which is a bulk modulus of 99.3 GPa.", "The integral of the spin density's size, which is 2.18 μB per atom, changes by −2.04% when squeezed and by +1.95% when stretched, so d ln m/d ln V is 1.00.", "The remaining notes are on the crystal's structure and ground state.", "The crystal lies 53 meV per atom above another structure of this formula, one built by analogy with a form of V₃GeC, in space group Cmcm.", "In its magnetic order, a distortion strains the crystal by up to 2.9%, which is averaged out in the structure that is given."]}, "run_times": {"this_property": ["r²SCAN relaxation in a fixed cell, 5 runs (10 atoms, 9×9×9 k-mesh, spin-polarised, 1 step): 9 to 11 s each on 16 vCPUs (AMD EPYC), summing to 53 s."]}}